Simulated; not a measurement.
{"formula": "Sr2PtAuIn4", "space_group": "Amm2", "property": "electric field gradients and quadrupole couplings", "method": {"name": "r²SCAN", "program": "dft", "known_error": "These runs use's own PAW data, which differ from the ground state's."}, "notes": ["The gradients are for atoms at rest. Vzz is the tensor's principal value of largest size. A coupling is the size of eQVzz/h, for the isotope's tabulated quadrupole moment Q (Stone, IAEA, INDC(NDS)-0833, 2021). A site's number counts its element's sites in the structure's order.", "Spin–orbit coupling is left out, which can move the gradients at and beside Pt, Au and In. In our tests it moved some heavy elements' by next to nothing, and Bi's in Bi₂Se₃ by over half.", "We haven't compared a gradient at Pt with measurement, so the known error doesn't cover it."], "caution": "Some of these results are doubtful; see the notes after them.", "structure": {"cell": {"a": 7.872, "b": 4.549, "c": 11.243}, "sites": [["Sr", "2a", 0, 0, 0], ["Sr", "2b", 0.5, 0, 0.126], ["Pt", "2a", 0, 0, 0.2799], ["Au", "2b", 0.5, 0, 0.8424], ["In", "4c", 0.1918, 0, 0.7115], ["In", "4c", 0.2986, 0, 0.4137]], "relaxed_in": "r²SCAN", "starting_structure": "a calculated one from the Open Quantum Materials Database"}, "values": {"sites": {"Sr1": {"Vzz_1e21_V_per_m2": 6.56, "asymmetry": 0.88, "isotope": "87Sr", "quadrupole_coupling_size_MHz": 48.4, "highest_NQR_line_MHz": 7.53}, "Sr2": {"Vzz_1e21_V_per_m2": 5.45, "asymmetry": 0.64, "isotope": "87Sr", "quadrupole_coupling_size_MHz": 40.2, "highest_NQR_line_MHz": 6.47}, "Pt": {"Vzz_1e21_V_per_m2": 9.44, "asymmetry": 0.89}, "Au": {"Vzz_1e21_V_per_m2": 7.35, "asymmetry": 0.92, "Vzz_axis": "along c", "isotope": "197Au", "quadrupole_coupling_size_MHz": 97.3, "highest_NQR_line_MHz": 55.0}, "In1": {"Vzz_1e21_V_per_m2": 10.3, "asymmetry": 0.06, "isotope": "115In", "quadrupole_coupling_size_MHz": 192, "highest_NQR_line_MHz": 31.9}, "In2": {"Vzz_1e21_V_per_m2": 6.74, "asymmetry": 0.89, "isotope": "115In", "quadrupole_coupling_size_MHz": 126, "highest_NQR_line_MHz": 19.5}}}, "ground_state": {"method": "r²SCAN", "program": "dft", "energy_above_hull_meV_per_atom": 7, "magnetic_order": "none"}, "notes_on_the_results": {"notes": ["At Au, a coarser mesh of k-points changes the gradient by 6%.", "By Löwdin's projections in the DFT code, Au's d orbitals hold 9.60 electrons, and dxy + dx²−y² − (dxz + dyz)/2 − dz² is −0.03, with z along the axis of Vzz. These counts move charge from anions to cations, so they compare only between sites with like neighbours, and to about 0.03 electron. A positive imbalance makes Vzz more positive, but uneven p orbitals, which aren't counted, often outweigh it.", "The gradient at Pt is what is left of large parts that cancel.", "The gradient at Au is less sure than the known error says. Those of linear gold(I) were 11 to 38% too small, and those of square-planar gold(III) up to 1.9 mm/s off, most of all where the measured one is near zero.", "At Sr1, Sr2, Pt, In1 and In2, a coarser mesh of k-points may change the gradient by up to a quarter, or by 0.04 × 10²¹ V/m² where it is small.", "Where the asymmetry is near 1, Vzz's sign and axis say little."]}, "run_times": {"this_property": ["r²SCAN single point with electric field gradients (8 atoms, 2,160 k-points): 2.0 min on 4 vCPUs (Intel Xeon).", "r²SCAN single point with electric field gradients on a coarser k-mesh as a check (8 atoms, 960 k-points): 83 s on 4 vCPUs (Intel Xeon).", "r²SCAN single point (8 atoms, 540 k-points): 55 s on 4 vCPUs (AMD EPYC).", "Together these used 17 vCPU-minutes."]}}